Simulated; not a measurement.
{"material": "amorphous SiO₂/largely crystalline HfO₂ with an oxide layer of 50% Li and 50% Sc", "family": "dipole layers between amorphous silica and largely crystalline hafnia", "design": {"dopant": "Sc", "codopant": "Li", "share": 50}, "added_cations_1e14_per_cm2": {"Li": 3.63, "Sc": 3.63}, "method": "Learned potentials made this structure. NEP89 quenched the two films, and PET-MAD relaxed them, and then, with every mass set to 25 u, melted the middle of the stack at 5000 K, held it at 3200 K for 4.5 ps, cooled it to 1400 K in 9 ps and then to 100 K, and relaxed it. r²SCAN at 500 eV (PAW, Γ point, dipole correction) then relaxed it for up to 12 steps, towards 0.12 eV/Å. Atoms tagged 0 stayed where the potentials put them, and those tagged 2 moved as one body. The undoped stacks' and crystalline oxides' values were calculated beforehand in the DFT code, with the same PAW files. A threshold shift is the vacuum step of a blank, which is the same stack with a layer of HfO₂, less this stack's.", "check_against_measurements": "This method missed its check: for six elements, differences between mean shifts were 0.32 V off, where 0.25 was allowed and predicting no change gives 0.44. That supports a large change's direction, and not its size. The other quantities are unchecked. No measured shift was compared for Li. Measured with Sc alone, in other stacks: −0.05 V for a whole film of its oxide, with fixed charge taken out (Adachi et al., ECS Transactions 11(4), 157, 2007).", "limits": "There is no silicon channel, gate metal or fixed charge, and the layer was put at the interface by hand. The potentials have no explicit long-range electrostatics. PET-MAD's energies favour large dipoles more than r²SCAN's do, so it probably exaggerates differences between layers. The slab's free faces can set its gap. The melt's height is fixed by an assumed volume for each oxide, which the added thickness mostly repeats.", "note": "This is one small glass. Its step scatters from glass to glass by 0.6 to 1.2 V, depending on the layer, so only the mean of many is a prediction. A state's shares are as the DFT code divides it among the atoms, and another division would give other shares.", "zero_of_the_shifts": "The blank only adds HfO₂ to HfO₂, which should shift nothing, yet its vacuum step lies 0.26 ± 0.05 V from that of the stack with no layer, for an unknown cause. So the zero of these shifts is unsure by about that much, and those from the blank were mostly more negative than the measured ones.", "threshold_shift_of_all_cells_V": {"mean": -0.654, "standard_error": 0.082, "cells": 128, "mean_from_the_stack_with_no_layer": -0.389}, "r2SCAN": {"vacuum_step_hafnia_less_silica_eV": -1.827, "slab_gap_eV": 3.719, "highest_filled_state_shares": {"O": 0.94, "Si": 0.03, "Hf": 0.01, "Sc": 0.01, "Li": 0.0}, "lowest_empty_state_shares": {"O": 0.39, "Si": 0.0, "Hf": 0.61, "Sc": 0.0, "Li": 0.0}, "threshold_shift_V": 0.187, "largest_force_left_eV_per_angstrom": 0.088, "dopants": {"Li": {"effective_coordination_number": 3.08, "oxygen_bond_angstrom": 1.991, "share_of_its_oxygens_on_Si": 0.54, "share_of_its_oxygens_on_Hf": 0.54}, "Sc": {"effective_coordination_number": 5.06, "oxygen_bond_angstrom": 2.078, "share_of_its_oxygens_on_Si": 0.35, "share_of_its_oxygens_on_Hf": 0.65}}, "Si_O_Si_bridges": 42, "oxygens_on_one_Si": 11, "O_O_bonds": 0}, "HSE06_on_that_structure": {"vacuum_step_hafnia_less_silica_eV": -2.015, "slab_gap_eV": 4.756}, "structure_from_the_learned_potentials": {"cell_angstrom": [10.5, 10.5, 28.0], "elements": "O O Si O Si O Si O O O O Si O Si O O Si O O O O O O Si O O O O Si O O O Si Si Si O O Si O O Si O Si O O Si Si O O Si O Si Si O Si Si O O O O O O O O O O O Si O O Si Si O O Hf Hf O O O Hf Hf O O O O Hf Hf O Hf O Hf Hf O O O O O O O Hf Hf O O O O O O O O O Hf Hf O O O Hf Hf O O Hf O Hf O O O O Hf O Hf Hf O Hf Hf O O O O O Hf O Hf O O O Sc O Sc Li O O O Sc Sc O O Li Li O Li O", "tags": "0000110011101101010100000011000010000101101100111010111101000110010010101112212211121221222121112122111121111221121212222122211122211222121212211111111111111111", "positions_angstrom": [[2.664, 7.051, 7.575], [5.564, 3.476, 8.047], [6.219, 0.589, 7.077], [2.446, 10.055, 8.987], [4.923, 3.737, 11.931], [8.216, 1.656, 10.65], [6.163, 3.412, 6.546], [1.375, 8.033, 5.543], [8.069, 1.561, 13.453], [6.714, 6.825, 10.188], [10.259, 7.792, 12.447], [8.824, 4.387, 7.364], [5.396, 5.258, 11.742], [8.826, 2.07, 12.162], [7.292, 1.156, 8.189], [10.274, 1.324, 12.181], [5.41, 6.345, 6.053], [4.134, 6.964, 10.0], [6.736, 7.254, 5.744], [1.106, 7.975, 10.158], [0.376, 8.959, 7.794], [8.032, 5.595, 8.044], [9.531, 3.603, 8.605], [0.558, 3.048, 8.627], [3.46, 4.846, 8.625], [6.916, 9.828, 6.342], [6.067, 2.728, 12.319], [5.727, 0.514, 10.393], [0.179, 8.973, 6.196], [4.008, 6.889, 5.359], [3.392, 2.081, 8.647], [5.607, 4.732, 5.729], [0.894, 1.231, 11.019], [7.649, 8.38, 6.534], [3.836, 6.4, 8.502], [9.908, 4.815, 6.224], [5.872, 1.86, 6.08], [10.445, 4.505, 12.532], [5.21, 6.528, 7.651], [0.477, 5.546, 11.349], [9.962, 7.128, 13.931], [7.77, 8.082, 8.145], [5.366, 6.715, 11.075], [9.247, 6.978, 10.026], [9.162, 8.438, 5.897], [3.307, 0.58, 8.024], [7.926, 6.821, 9.133], [8.626, 7.49, 14.683], [0.305, 10.473, 10.134], [0.934, 4.253, 6.118], [2.287, 1.065, 11.811], [4.21, 3.451, 8.911], [7.008, 1.115, 9.805], [5.812, 7.405, 15.087], [1.024, 9.331, 9.244], [4.654, 7.497, 13.92], [0.987, 2.714, 5.497], [4.39, 3.284, 10.483], [1.383, 4.032, 7.648], [1.86, 5.415, 5.485], [4.829, 0.07, 7.773], [0.955, 2.641, 10.132], [3.686, 8.778, 14.088], [2.594, 0.757, 6.57], [7.766, 3.491, 6.565], [0.756, 7.437, 14.909], [0.278, 0.039, 5.689], [2.464, 6.873, 5.955], [5.27, 7.669, 12.384], [0.528, 1.597, 7.878], [0.035, 7.071, 11.0], [1.073, 1.298, 6.348], [1.93, 0.188, 15.367], [6.144, 0.057, 15.207], [8.762, 5.36, 18.482], [2.564, 8.855, 22.221], [1.093, 8.858, 20.827], [4.163, 1.277, 13.873], [9.064, 8.866, 20.62], [2.566, 1.853, 22.22], [0.878, 10.492, 17.09], [5.808, 3.575, 15.151], [7.253, 8.814, 17.014], [1.418, 0.106, 22.641], [9.874, 5.491, 13.727], [2.565, 5.351, 22.218], [10.482, 3.604, 21.105], [2.477, 0.348, 18.321], [7.818, 5.356, 22.205], [3.863, 7.104, 22.59], [5.228, 7.105, 21.115], [3.709, 1.885, 18.585], [3.862, 0.104, 22.596], [7.72, 3.614, 18.682], [2.465, 3.436, 18.459], [2.383, 3.43, 15.586], [9.065, 1.855, 20.623], [7.769, 0.16, 18.695], [1.096, 5.354, 20.822], [5.226, 0.105, 21.117], [3.557, 5.202, 18.515], [4.986, 0.121, 19.026], [4.643, 7.122, 18.761], [4.692, 5.201, 16.868], [3.81, 8.859, 20.635], [10.49, 1.853, 17.013], [10.165, 7.114, 18.875], [5.008, 3.627, 18.951], [4.697, 9.174, 16.933], [6.34, 8.856, 20.821], [5.229, 3.604, 21.114], [3.953, 4.436, 14.937], [10.227, 3.666, 18.94], [6.342, 1.853, 20.828], [7.501, 1.909, 16.886], [10.483, 7.106, 21.103], [3.592, 9.037, 18.527], [9.115, 7.108, 22.573], [6.672, 0.103, 22.639], [7.817, 8.857, 22.206], [9.068, 5.357, 20.62], [8.735, 8.849, 18.516], [1.418, 3.605, 22.641], [9.113, 0.108, 22.583], [3.814, 1.852, 20.634], [1.967, 8.515, 17.532], [6.116, 7.11, 17.104], [1.058, 3.542, 13.1], [7.82, 1.854, 22.21], [10.48, 0.108, 21.108], [3.862, 3.601, 22.59], [6.321, 0.177, 17.22], [8.977, 1.897, 18.451], [6.342, 5.356, 20.82], [6.673, 3.609, 22.636], [1.42, 7.103, 22.636], [7.574, 7.069, 18.712], [9.113, 3.607, 22.576], [0.599, 7.138, 16.923], [3.814, 5.351, 20.634], [6.272, 3.552, 17.181], [1.096, 1.856, 20.825], [6.674, 7.107, 22.634], [9.998, 8.981, 16.918], [0.943, 3.788, 17.115], [4.882, 1.794, 17.002], [6.229, 1.832, 14.092], [4.235, 0.857, 11.537], [3.726, 6.2, 14.149], [9.127, 3.672, 12.041], [1.989, 5.755, 17.463], [4.024, 10.348, 15.17], [2.284, 2.099, 13.633], [3.734, 3.688, 13.054], [7.268, 5.391, 16.862], [8.428, 5.618, 15.229], [1.823, 8.863, 14.236], [9.976, 5.342, 16.813], [7.318, 8.779, 14.941], [10.259, 0.094, 18.977]]}, "structure_after_r2SCAN": {"cell_angstrom": [10.5, 10.5, 28.0], "elements": "O O Si O Si O Si O O O O Si O Si O O Si O O O O O O Si O O O O Si O O O Si Si Si O O Si O O Si O Si O O Si Si O O Si O Si Si O Si Si O O O O O O O O O O O Si O O Si Si O O Hf Hf O O O Hf Hf O O O O Hf Hf O Hf O Hf Hf O O O O O O O Hf Hf O O O O O O O O O Hf Hf O O O Hf Hf O O Hf O Hf O O O O Hf O Hf Hf O Hf Hf O O O O O Hf O Hf O O O Sc O Sc Li O O O Sc Sc O O Li Li O Li O", "tags": "0000110011101101010100000011000010000101101100111010111101000110010010101112212211121221222121112122111121111221121212222122211122211222121212211111111111111111", "positions_angstrom": [[2.664, 7.051, 7.575], [5.564, 3.476, 8.047], [6.219, 0.589, 7.077], [2.446, 10.055, 8.987], [4.954, 3.921, 11.86], [8.244, 1.779, 10.609], [6.163, 3.412, 6.546], [1.375, 8.033, 5.543], [8.112, 1.702, 13.403], [6.759, 6.88, 10.164], [10.234, 7.953, 12.252], [8.824, 4.387, 7.364], [5.309, 5.465, 11.687], [8.862, 2.213, 12.109], [7.292, 1.156, 8.189], [10.279, 1.424, 12.151], [5.41, 6.345, 6.053], [4.131, 7.086, 9.937], [6.736, 7.254, 5.744], [1.175, 7.977, 10.081], [0.376, 8.959, 7.794], [8.032, 5.595, 8.044], [9.531, 3.603, 8.605], [0.558, 3.048, 8.627], [3.46, 4.846, 8.625], [6.916, 9.828, 6.342], [6.222, 3.065, 12.226], [5.756, 0.615, 10.43], [0.179, 8.973, 6.196], [4.008, 6.889, 5.359], [3.392, 2.081, 8.647], [5.607, 4.732, 5.729], [0.905, 1.257, 11.014], [7.649, 8.38, 6.534], [3.836, 6.4, 8.502], [9.908, 4.815, 6.224], [5.872, 1.86, 6.08], [10.464, 4.657, 12.537], [5.21, 6.528, 7.651], [0.574, 5.626, 11.346], [9.99, 7.392, 13.767], [7.77, 8.082, 8.145], [5.378, 6.89, 10.986], [9.316, 6.929, 9.936], [9.162, 8.438, 5.897], [3.307, 0.58, 8.024], [7.957, 6.822, 9.108], [8.669, 7.812, 14.519], [0.316, 10.476, 10.154], [0.934, 4.253, 6.118], [2.282, 1.107, 11.834], [4.21, 3.451, 8.911], [7.029, 1.19, 9.805], [5.832, 7.841, 14.893], [1.028, 9.352, 9.228], [4.679, 7.834, 13.726], [0.987, 2.714, 5.497], [4.398, 3.318, 10.483], [1.383, 4.032, 7.648], [1.86, 5.415, 5.485], [4.829, 0.07, 7.773], [0.988, 2.658, 10.123], [3.688, 9.103, 13.84], [2.594, 0.757, 6.57], [7.766, 3.491, 6.565], [0.812, 7.814, 14.656], [0.278, 0.039, 5.689], [2.464, 6.873, 5.955], [5.337, 7.937, 12.217], [0.528, 1.597, 7.878], [0.087, 7.105, 10.904], [1.073, 1.298, 6.348], [2.028, 0.653, 15.098], [6.207, 0.415, 15.044], [8.852, 5.842, 18.242], [2.66, 9.354, 21.969], [1.19, 9.356, 20.576], [4.293, 1.526, 13.651], [9.161, 9.365, 20.368], [2.662, 2.352, 21.968], [0.96, 10.973, 16.827], [5.91, 4.015, 14.947], [7.357, 9.282, 16.793], [1.515, 0.605, 22.39], [9.882, 5.738, 13.65], [2.662, 5.85, 21.966], [10.578, 4.103, 20.853], [2.58, 0.843, 18.022], [7.915, 5.855, 21.953], [3.96, 7.602, 22.339], [5.324, 7.604, 20.863], [3.788, 2.389, 18.329], [3.958, 0.603, 22.344], [7.825, 4.082, 18.448], [2.548, 3.945, 18.301], [2.529, 3.772, 15.529], [9.161, 2.354, 20.371], [7.876, 0.635, 18.478], [1.193, 5.852, 20.57], [5.322, 0.604, 20.866], [3.648, 5.688, 18.279], [5.065, 0.613, 18.781], [4.734, 7.602, 18.544], [4.784, 5.648, 16.648], [3.907, 9.358, 20.383], [10.578, 2.334, 16.773], [10.264, 7.614, 18.627], [5.108, 4.108, 18.715], [4.802, 9.582, 16.746], [6.437, 9.355, 20.57], [5.326, 4.103, 20.863], [4.028, 4.794, 14.773], [10.322, 4.148, 18.704], [6.439, 2.352, 20.576], [7.59, 2.366, 16.65], [10.58, 7.604, 20.852], [3.655, 9.526, 18.297], [9.212, 7.607, 22.321], [6.769, 0.602, 22.388], [7.914, 9.355, 21.955], [9.165, 5.856, 20.368], [8.844, 9.324, 18.264], [1.514, 4.104, 22.39], [9.21, 0.607, 22.331], [3.911, 2.351, 20.382], [2.055, 9.009, 17.266], [6.196, 7.6, 16.9], [1.024, 3.692, 13.192], [7.916, 2.353, 21.959], [10.576, 0.607, 20.856], [3.959, 4.099, 22.339], [6.414, 0.642, 17.027], [9.072, 2.373, 18.199], [6.439, 5.855, 20.569], [6.77, 4.107, 22.384], [1.517, 7.601, 22.384], [7.668, 7.55, 18.495], [9.209, 4.106, 22.324], [0.692, 7.608, 16.677], [3.911, 5.85, 20.383], [6.37, 4.027, 16.967], [1.193, 2.355, 20.574], [6.771, 7.606, 22.383], [10.089, 9.463, 16.648], [1.039, 4.262, 16.915], [4.994, 2.274, 16.774], [6.308, 2.19, 13.989], [4.251, 0.94, 11.588], [3.762, 6.533, 13.957], [9.174, 3.814, 12.002], [2.093, 6.249, 17.221], [4.128, 10.623, 14.956], [2.352, 2.291, 13.585], [3.758, 3.891, 12.977], [7.349, 5.864, 16.658], [8.396, 5.979, 15.024], [1.812, 9.296, 13.825], [10.075, 5.816, 16.598], [7.426, 9.216, 14.7], [10.373, 0.573, 18.72]]}, "run_times": ["melt and quench of 2 cells with the learned potential PET-MAD, 64 runs (160 atoms): 2,253 to 5,041 s each on 4 vCPUs (AMD EPYC, Intel Xeon).", "r²SCAN relaxation, 128 runs (160 atoms): 98 to 742 s each on 16 vCPUs (AMD EPYC, Intel Xeon).", "HSE06 single point, 4 runs (160 atoms): 437 to 565 s each on 16 vCPUs (AMD EPYC)."]}